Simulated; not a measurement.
{"formula": "Sr3CuSb2O9", "space_group": "C2/m", "property": "altermagnetism and spin splitting", "method": {"name": "r²SCAN+U (U = 3 eV on Cu)", "program": "dft", "known_error": "Its classing of a given order agreed with a second analysis for all 137 antiferromagnets in our tests, so it is as sure as the calculated order and structure."}, "notes": ["These values belong to the calculated collinear order, which may well not be the real one, and another order would have others.", "In the calculated order, spins are opposed in all of the Cu–Cu pairs at 5.63 Å and in none at 5.69 Å. The real crystal's pattern can be another.", "The values leave out spin–orbit coupling.", "The remaining notes are on the crystal's structure and ground state.", "In our tests on ten oxides and oxychlorides of divalent Cu, the gap in r²SCAN with a U missed measured ones by 0.4 eV on average, and was from 1.0 too narrow to 0.4 too wide.", "r²SCAN+U can choose the wrong magnetic order, or give one to a crystal that really has none.", "With a U, an order of the d orbitals can distort a crystal far more than it really does."], "values": {"is_altermagnet": false, "largest_spin_moment_within_a_sphere_μB": 0.75}, "structure": {"cell": {"a": 9.707, "b": 5.688, "c": 6.965, "beta": 92.54}, "sites": [["Sr", "2a", 0, 0, 0], ["Sr", "4i", 0.3363, 0, 0.3459], ["Cu", "2c", 0, 0, 0.5], ["Sb", "4i", 0.3259, 0, 0.8267], ["O", "2b", 0, 0.5, 0], ["O", "4e", 0.25, 0.25, 0], ["O", "4i", 0.1458, 0, 0.6951], ["O", "8j", 0.1029, 0.2567, 0.3334]], "relaxed_in": "r²SCAN+U (U = 3 eV on Cu)", "starting_structure": "a calculated one from the Alexandria database"}, "ground_state": {"method": "r²SCAN+U", "program": "dft", "energy_above_hull_meV_per_atom": 43, "magnetic_order": "antiferromagnetic"}, "notes_on_the_results": {"notes": ["It isn't an altermagnet, since a translation takes one spin's atoms to the other's, which makes the two spins' bands the same at every k-point. None of the orders that were searched is one.", "The remaining notes are on the crystal's structure and ground state.", "The crystal's relaxation began in space group P-3m1 with 15 atoms in the primitive cell, and didn't keep that symmetry."]}}